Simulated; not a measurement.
{"formula": "CaMgCu", "space_group": "P-62m", "property": "relaxed structure and formation energy", "method": {"name": "r²SCAN", "program": "dft", "known_error": "On alloys and other crystals with few anions or none in our tests, it missed measured formation enthalpies by 0.05 eV per atom and volumes by 1.5% on average. Its competing phases and elements may have used any of our builds. Put on one zero, their energies agreed within 0.13 meV per atom in nine of ten, but about one magnetic run in fifty ended in another state."}, "notes": ["A learned potential took the relaxation's first steps, and DFT finished it. No distortion of lower symmetry was looked for, except any that an order of spins or orbitals brings, so the crystal may be unstable against one.", "The hull is built from a list of measured and predicted phases of these elements, in the same method. Most of those were relaxed by a learned potential and then loosely by DFT, which in a few left the potential's cell as it was.", "In our tests the cohesive energies of 22 transition metals missed by 0.4 eV per atom on average, and a compound carries its elements' errors in proportion.", "The states at the Fermi level are averaged over about 0.1 eV.", "A label such as Cu1 counts that element's sites, in the structure's order.", "The formation energy is relative to fcc Ca, hcp Mg and fcc Cu."], "values": {"formation_energy_eV_per_atom": -0.094, "energy_above_hull_meV_per_atom": 28, "cohesive_energy_eV_per_atom": 2.66, "band_gap_eV": 0.0, "states_at_fermi_level_per_eV_per_atom": 0.53, "unenhanced_sommerfeld_coefficient_mJ_per_K2_per_mol_of_atoms": 1.25, "density_g_per_cm3": 3.13, "volume_Å3_per_atom": 22.66, "magnetic_order": "none", "dimensions_of_bonding": 3, "is_polar": false, "nearest_neighbours_Å": {"Mg–Cu": 2.77, "Ca–Cu": 3.08}, "neighbours": {"Ca": "5 Cu (1 at 3.08 and 4 at 3.09 Å) and 6 Mg (2 at 3.34 and 4 at 3.41 Å)", "Mg": "4 Cu (2 at 2.77 and 2 at 2.90 Å), 2 Mg at 3.14 Å and 6 Ca (2 at 3.34 and 4 at 3.41 Å)", "Cu1": "6 Mg at 2.77 Å and 3 Ca at 3.08 Å", "Cu2": "3 Mg at 2.90 Å and 6 Ca at 3.09 Å"}, "shortest_distances_of_other_pairs_Å": {"Ca–Ca": 3.92}, "lowest_mixture_of_other_formulas": [{"formula": "CaMg2", "space_group": "P6_3/mmc", "share_of_atoms": 0.5, "formation_energy_eV_per_atom": -0.131, "structure_is_from": "the Materials Project"}, {"formula": "CaCu5", "space_group": "P6/mmm", "share_of_atoms": 0.25, "formation_energy_eV_per_atom": -0.115, "structure_is_from": "the Materials Project"}, {"formula": "CaCu", "space_group": "P2_1/m", "share_of_atoms": 0.25, "formation_energy_eV_per_atom": -0.108, "structure_is_from": "the Materials Project"}], "energy_above_that_mixture_meV_per_atom": 28}, "structure": {"cell": {"a": 7.489, "c": 4.198}, "sites": [["Ca", "3f", 0.4116, 0, 0], ["Mg", "3g", 0.758, 0, 0.5], ["Cu", "1a", 0, 0, 0], ["Cu", "2d", "1/3", "2/3", 0.5]], "relaxed_in": "r²SCAN", "before_relaxation": {"source": "a calculated one from the Alexandria database", "space_group": "P-62m", "cell": {"a": 7.585, "c": 4.144}, "sites": [["Ca", "3f", 0.4106, 0, 0], ["Mg", "3g", 0.7542, 0, 0.5], ["Cu", "1a", 0, 0, 0], ["Cu", "2d", "1/3", "2/3", 0.5]]}}, "notes_on_the_results": {"notes": ["Another structure of this formula, one from Alexandria in space group Pnma, lies 10 meV per atom below the crystal. That structure has a formation energy of −0.104 eV per atom and 22.7 Å³ per atom, and is listed with 12 atoms in its primitive cell. On its own mesh of k-points, that structure's gap is zero in r²SCAN.", "No lower state came from starting with parallel spins."]}, "run_times": {"relaxation_and_ground_state": ["The learned potential PET-MAD, first guess at the structure, which DFT may not use (9 atoms): 15 s on 4 vCPUs (AMD EPYC).", "r²SCAN single point, 5 runs (9 atoms): from 7 s (225 k-points, light settings) to 23 s (588 k-points) on 4 vCPUs (AMD EPYC), summing to 81 s.", "r²SCAN relaxation (9 atoms, 225 k-points, 4 steps): 19 s on 4 vCPUs (AMD EPYC).", "r²SCAN single point with band energies (9 atoms, 270 k-points, bands at 120 k-points): 12 s on 16 vCPUs (AMD EPYC).", "Together these used 11 vCPU-minutes."]}}